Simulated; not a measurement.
{"material": "amorphous SiO₂/largely crystalline HfO₂ with an oxide layer of 50% Mg and 50% Rb", "family": "dipole layers between amorphous silica and largely crystalline hafnia", "design": {"dopant": "Rb", "codopant": "Mg", "share": 50}, "added_cations_1e14_per_cm2": {"Mg": 3.63, "Rb": 3.63}, "method": "Learned potentials made this structure. NEP89 quenched the two films, and PET-MAD relaxed them, and then, with every mass set to 25 u, melted the middle of the stack at 5000 K, held it at 3200 K for 4.5 ps, cooled it to 1400 K in 9 ps and then to 100 K, and relaxed it. r²SCAN at 500 eV (PAW, Γ point, dipole correction) then relaxed it for up to 12 steps, towards 0.12 eV/Å. Atoms tagged 0 stayed where the potentials put them, and those tagged 2 moved as one body. The undoped stacks' and crystalline oxides' values were calculated beforehand in the DFT code, with the same PAW files. A threshold shift is the vacuum step of a blank, which is the same stack with a layer of HfO₂, less this stack's.", "check_against_measurements": "This method missed its check: for six elements, differences between mean shifts were 0.32 V off, where 0.25 was allowed and predicting no change gives 0.44. That supports a large change's direction, and not its size. The other quantities are unchecked. No measured shift was compared for Rb.", "limits": "There is no silicon channel, gate metal or fixed charge, and the layer was put at the interface by hand. The potentials have no explicit long-range electrostatics. PET-MAD's energies favour large dipoles more than r²SCAN's do, so it probably exaggerates differences between layers. The slab's free faces can set its gap. The melt's height is fixed by an assumed volume for each oxide, which the added thickness mostly repeats.", "note": "This is one small glass. Its step scatters from glass to glass by 0.6 to 1.2 V, depending on the layer, so only the mean of many is a prediction. A state's shares are as the DFT code divides it among the atoms, and another division would give other shares.", "zero_of_the_shifts": "The blank only adds HfO₂ to HfO₂, which should shift nothing, yet its vacuum step lies 0.26 ± 0.05 V from that of the stack with no layer, for an unknown cause. So the zero of these shifts is unsure by about that much, and those from the blank were mostly more negative than the measured ones.", "threshold_shift_of_all_cells_V": {"mean": -1.329, "standard_error": 0.092, "cells": 126, "mean_from_the_stack_with_no_layer": -1.071}, "r2SCAN": {"vacuum_step_hafnia_less_silica_eV": -0.458, "slab_gap_eV": 3.988, "highest_filled_state_shares": {"Si": 0.02, "O": 0.96, "Hf": 0.0, "Rb": 0.01, "Mg": 0.02}, "lowest_empty_state_shares": {"Si": 0.09, "O": 0.53, "Hf": 0.34, "Rb": 0.02, "Mg": 0.03}, "threshold_shift_V": -0.163, "largest_force_left_eV_per_angstrom": 0.076, "dopants": {"Mg": {"effective_coordination_number": 3.63, "oxygen_bond_angstrom": 1.999, "share_of_its_oxygens_on_Si": 0.85, "share_of_its_oxygens_on_Hf": 0.31}, "Rb": {"effective_coordination_number": 7.07, "oxygen_bond_angstrom": 2.942, "share_of_its_oxygens_on_Si": 0.79, "share_of_its_oxygens_on_Hf": 0.34}}, "Si_O_Si_bridges": 40, "oxygens_on_one_Si": 16, "O_O_bonds": 0}, "structure_from_the_learned_potentials": {"cell_angstrom": [10.5, 10.5, 29.0], "elements": "Si O O Si Si O O O O Si O O O Si O Si O Si O O O O Si O Si Si Si Si O O Si O O O Si Si Si Si O O O O Si O O O Si O O O O O O O O Si O O O O O O O O O Si O Si O Si O Si O O O Hf O O Hf O Hf Hf Hf O O Hf Hf O Hf O O O Hf O Hf O O O O O Hf Hf O O Hf O Hf O O O O O O Hf Hf O O Hf O O O O O Hf O Hf O O O Hf O Hf O O O Hf Hf O O Hf O O O O O O O Rb O Mg O Rb Mg Rb O Rb Mg Mg", "tags": "01111010111010101101110001110011001101001000010100111111110111100010000121221121212121122221121111212221221111211112212212112222221221121211212111111111111111", "positions_angstrom": [[6.169, 8.598, 8.588], [8.76, 7.692, 13.154], [9.832, 3.202, 9.802], [8.962, 10.057, 11.081], [7.773, 0.174, 15.834], [3.147, 6.063, 6.829], [3.057, 4.854, 10.908], [7.966, 6.501, 6.085], [5.487, 8.319, 10.035], [7.639, 6.934, 12.351], [8.219, 1.603, 16.54], [3.481, 0.656, 8.248], [0.098, 5.763, 18.122], [1.668, 5.991, 7.519], [6.193, 7.771, 12.478], [1.436, 3.488, 6.22], [1.209, 8.066, 13.9], [4.9, 1.158, 11.677], [7.749, 8.847, 8.779], [3.217, 6.089, 13.979], [5.384, 1.31, 10.17], [2.439, 7.244, 11.716], [9.06, 3.06, 6.565], [9.16, 4.525, 7.21], [2.323, 1.757, 8.436], [10.422, 3.835, 11.211], [5.836, 2.7, 14.015], [1.964, 6.106, 10.642], [2.502, 4.258, 5.207], [5.231, 5.897, 5.429], [8.69, 7.751, 9.571], [9.406, 3.556, 12.407], [0.892, 1.212, 8.958], [1.892, 6.64, 8.999], [5.946, 8.99, 11.468], [9.42, 2.681, 16.179], [6.396, 6.218, 6.573], [2.668, 7.589, 13.405], [6.425, 4.864, 7.51], [9.197, 1.808, 7.599], [7.814, 0.129, 14.261], [5.918, 7.503, 7.428], [6.14, 3.351, 6.933], [2.119, 2.193, 6.884], [5.834, 2.175, 8.002], [2.947, 2.876, 9.392], [3.899, 4.96, 5.856], [4.79, 10.067, 11.942], [10.445, 3.09, 5.625], [4.702, 3.563, 6.184], [3.724, 8.654, 14.026], [3.584, 2.119, 11.804], [0.499, 5.373, 10.945], [1.283, 2.968, 11.523], [7.37, 2.941, 14.297], [2.758, 3.254, 10.95], [4.902, 3.983, 13.587], [8.974, 0.755, 9.986], [7.493, 2.953, 6.05], [2.907, 3.82, 15.311], [7.918, 6.844, 10.687], [9.688, 8.736, 10.4], [10.154, 2.143, 14.875], [9.209, 6.753, 8.417], [0.376, 6.528, 6.598], [5.028, 0.92, 8.667], [7.363, 9.794, 11.325], [9.854, 1.72, 9.081], [5.696, 10.062, 8.167], [9.309, 6.097, 6.968], [1.32, 4.409, 7.58], [4.048, 4.868, 14.674], [7.366, 10.151, 21.976], [7.357, 6.067, 17.817], [2.112, 2.415, 23.741], [5.616, 3.787, 22.266], [10.264, 2.902, 17.626], [2.149, 6.535, 19.885], [3.868, 6.37, 23.369], [4.939, 1.863, 15.144], [2.116, 3.785, 22.268], [3.444, 2.293, 16.434], [9.115, 9.037, 22.268], [5.307, 1.196, 19.297], [5.618, 5.225, 23.792], [7.145, 2.343, 19.637], [0.302, 7.083, 19.608], [7.364, 7.625, 21.784], [0.368, 6.372, 23.369], [0.363, 7.624, 21.784], [9.116, 7.666, 23.742], [5.632, 8.803, 20.144], [2.095, 10.029, 18.312], [5.617, 10.475, 23.791], [3.85, 7.496, 19.566], [7.115, 3.583, 18.154], [9.199, 8.613, 20.103], [6.23, 10.215, 16.393], [2.113, 7.665, 23.744], [2.502, 1.58, 18.483], [2.115, 9.036, 22.27], [7.367, 6.372, 23.368], [3.86, 7.624, 21.785], [2.824, 0.374, 16.241], [0.366, 1.122, 23.366], [0.366, 10.15, 21.978], [0.45, 2.416, 19.484], [5.559, 3.587, 20.212], [8.935, 6.02, 19.925], [9.12, 3.286, 19.959], [0.362, 2.374, 21.782], [5.574, 6.235, 19.748], [2.37, 9.182, 20.072], [8.894, 4.771, 18.172], [7.33, 7.217, 19.708], [9.116, 10.475, 23.792], [3.859, 2.374, 21.783], [5.474, 5.177, 17.861], [0.367, 4.901, 21.979], [2.116, 10.474, 23.792], [2.052, 3.485, 20.144], [5.613, 2.417, 23.737], [4.242, 3.462, 17.872], [5.905, 9.944, 18.482], [2.118, 5.224, 23.793], [3.866, 1.123, 23.367], [9.113, 2.417, 23.738], [3.866, 4.9, 21.978], [5.613, 7.666, 23.74], [9.116, 3.788, 22.266], [0.236, 0.504, 19.033], [7.366, 1.123, 23.365], [3.865, 10.15, 21.978], [0.572, 8.606, 18.094], [4.015, 6.509, 17.84], [5.615, 9.038, 22.268], [3.856, 2.601, 19.69], [7.361, 2.376, 21.781], [7.773, 0.533, 19.02], [9.227, 9.713, 18.395], [9.117, 5.225, 23.792], [8.979, 4.28, 16.029], [7.367, 4.902, 21.976], [4.006, 9.212, 18.04], [5.98, 1.811, 12.638], [7.408, 8.595, 18.248], [9.758, 0.027, 12.401], [6.671, 4.172, 10.621], [5.138, 5.23, 15.824], [4.359, 9.893, 15.396], [8.926, 9.631, 16.391], [6.938, 7.452, 15.41], [10.006, 8.932, 13.668], [1.688, 6.524, 16.29], [7.385, 5.502, 12.954], [1.718, 0.857, 13.531], [8.8, 1.627, 13.466], [8.538, 4.432, 14.007]]}, "structure_after_r2SCAN": {"cell_angstrom": [10.5, 10.5, 29.0], "elements": "Si O O Si Si O O O O Si O O O Si O Si O Si O O O O Si O Si Si Si Si O O Si O O O Si Si Si Si O O O O Si O O O Si O O O O O O O O Si O O O O O O O O O Si O Si O Si O Si O O O Hf O O Hf O Hf Hf Hf O O Hf Hf O Hf O O O Hf O Hf O O O O O Hf Hf O O Hf O Hf O O O O O O Hf Hf O O Hf O O O O O Hf O Hf O O O Hf O Hf O O O Hf Hf O O Hf O O O O O O O Rb O Mg O Rb Mg Rb O Rb Mg Mg", "tags": "01111010111010101101110001110011001101001000010100111111110111100010000121221121212121122221121111212221221111211112212212112222221221121211212111111111111111", "positions_angstrom": [[6.169, 8.598, 8.588], [8.63, 7.535, 13.213], [9.787, 3.21, 9.756], [8.889, 10.033, 11.068], [7.537, 0.085, 15.667], [3.147, 6.063, 6.829], [2.96, 4.852, 10.929], [7.966, 6.501, 6.085], [5.449, 8.287, 9.998], [7.511, 6.874, 12.317], [8.045, 1.485, 16.393], [3.481, 0.656, 8.248], [-0.146, 5.6, 18.025], [1.668, 5.991, 7.519], [6.111, 7.776, 12.446], [1.436, 3.488, 6.22], [1.004, 8.032, 13.868], [4.762, 1.105, 11.643], [7.749, 8.847, 8.779], [2.985, 6.019, 13.885], [5.34, 1.324, 10.174], [2.299, 7.264, 11.685], [9.06, 3.06, 6.565], [9.16, 4.525, 7.21], [2.323, 1.757, 8.436], [10.331, 3.861, 11.174], [5.645, 2.679, 13.979], [1.886, 6.103, 10.627], [2.502, 4.258, 5.207], [5.231, 5.897, 5.429], [8.662, 7.73, 9.576], [9.261, 3.603, 12.319], [0.892, 1.212, 8.958], [1.892, 6.64, 8.999], [5.867, 8.98, 11.43], [9.227, 2.593, 16.043], [6.396, 6.218, 6.573], [2.464, 7.546, 13.371], [6.425, 4.864, 7.51], [9.197, 1.808, 7.599], [7.57, 0.079, 14.1], [5.918, 7.503, 7.428], [6.14, 3.351, 6.933], [2.119, 2.193, 6.884], [5.834, 2.175, 8.002], [2.898, 2.907, 9.384], [3.899, 4.96, 5.856], [4.652, 10.008, 11.842], [10.445, 3.09, 5.625], [4.702, 3.563, 6.184], [3.547, 8.564, 14.008], [3.428, 2.035, 11.74], [0.407, 5.389, 10.886], [1.179, 2.988, 11.514], [7.191, 2.925, 14.214], [2.661, 3.253, 10.95], [4.687, 3.919, 13.461], [8.981, 0.744, 9.988], [7.493, 2.953, 6.05], [2.646, 3.738, 15.14], [7.86, 6.822, 10.666], [9.64, 8.711, 10.424], [9.989, 2.068, 14.75], [9.209, 6.753, 8.417], [0.376, 6.528, 6.598], [5.028, 0.92, 8.667], [7.273, 9.799, 11.26], [9.854, 1.72, 9.081], [5.696, 10.062, 8.167], [9.309, 6.097, 6.968], [1.32, 4.409, 7.58], [3.81, 4.783, 14.547], [7.103, 10.039, 21.791], [7.083, 5.95, 17.677], [1.85, 2.304, 23.556], [5.354, 3.675, 22.081], [10.055, 2.795, 17.485], [1.886, 6.453, 19.739], [3.605, 6.258, 23.184], [4.752, 1.913, 15.14], [1.853, 3.674, 22.084], [3.161, 2.222, 16.279], [8.852, 8.925, 22.084], [5.058, 1.101, 19.123], [5.356, 5.113, 23.607], [6.886, 2.228, 19.457], [0.037, 6.97, 19.445], [7.102, 7.513, 21.6], [0.105, 6.26, 23.184], [0.1, 7.512, 21.599], [8.853, 7.555, 23.557], [5.362, 8.703, 19.947], [1.815, 9.937, 18.1], [5.355, 10.363, 23.607], [3.579, 7.394, 19.377], [6.856, 3.451, 17.966], [8.936, 8.512, 19.912], [6.013, 10.137, 16.25], [1.85, 7.553, 23.559], [2.228, 1.46, 18.356], [1.852, 8.924, 22.085], [7.105, 6.26, 23.183], [3.598, 7.512, 21.6], [2.495, 0.307, 16.088], [0.103, 1.011, 23.182], [0.103, 10.038, 21.793], [0.21, 2.294, 19.325], [5.299, 3.497, 20.015], [8.652, 5.915, 19.777], [8.86, 3.174, 19.784], [0.099, 2.262, 21.597], [5.295, 6.136, 19.593], [2.174, 9.102, 19.844], [8.628, 4.653, 18.047], [7.06, 7.112, 19.523], [8.853, 10.363, 23.607], [3.597, 2.262, 21.598], [5.205, 5.056, 17.747], [0.105, 4.789, 21.794], [1.854, 10.362, 23.608], [1.794, 3.382, 19.975], [5.35, 2.305, 23.553], [3.928, 3.384, 17.722], [5.681, 9.859, 18.32], [1.856, 5.112, 23.609], [3.604, 1.011, 23.182], [8.85, 2.305, 23.553], [3.604, 4.788, 21.794], [5.351, 7.554, 23.555], [8.854, 3.676, 22.081], [-0.029, 0.386, 18.835], [7.104, 1.011, 23.18], [3.602, 10.038, 21.794], [0.305, 8.477, 17.918], [3.735, 6.402, 17.668], [5.353, 8.926, 22.083], [3.597, 2.491, 19.521], [7.099, 2.264, 21.597], [7.521, 0.418, 18.838], [8.977, 9.592, 18.195], [8.854, 5.113, 23.607], [8.794, 4.197, 15.912], [7.104, 4.79, 21.791], [3.786, 9.146, 17.726], [5.795, 1.727, 12.652], [7.165, 8.486, 18.05], [9.612, -0.032, 12.43], [6.696, 4.042, 10.568], [4.895, 5.117, 15.705], [4.009, 9.604, 15.578], [8.71, 9.506, 16.157], [6.567, 7.368, 15.286], [9.739, 8.901, 13.798], [1.315, 6.257, 16.091], [7.146, 5.44, 12.85], [1.592, 0.67, 13.367], [8.614, 1.574, 13.387], [8.349, 4.423, 13.916]]}, "run_times": ["melt and quench of 2 cells with the learned potential PET-MAD, 64 runs (158 atoms): 4,064 to 5,571 s each on 4 vCPUs (AMD EPYC).", "r²SCAN relaxation, 126 runs (158 atoms): 115 to 1,168 s each on 16 vCPUs (AMD EPYC, Intel Xeon).", "HSE06 single point, 4 runs (158 atoms): 514 to 966 s each on 16 vCPUs (AMD EPYC, Intel Xeon)."]}